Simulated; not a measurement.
{"formula": "CoAuO2", "space_group": "P6_3/mmc", "property": "phonon spectrum", "method": {"name": "harmonic phonons by finite displacements in r²SCAN+U", "program": "The DFT code for the forces and phonopy 4.13 for the interpolation, with our own scripts for the force constants and sums", "known_error": "In our tests of r²SCAN on insulators without moments, the highest optical frequency at Γ, without any longitudinal shift, was typically 1.3% from the measured one (91 crystals) and the entropy at 298 K 1.2% (62), with nine in ten within about 6 and 4%, but one soft polar mode was 30% too low."}, "notes": ["The force constants are from frozen waves at 8 distinct wavevectors, on a superlattice that is at least 11 Å across.", "The LO–TO splitting is from Born charges and ε∞ found by perturbation theory with r²SCAN+U.", "The optical frequencies at Γ are without the shift of the longitudinal modes.", "The sums over the modes are given whether or not the crystal survives to each temperature, and leave out anharmonicity and thermal expansion.", "An instability between the calculated wavevectors could be missed, as could a weak one to a uniform strain.", "The Debye temperature is that of a Debye spectrum with the same mean frequency, and can lie far from the usual one, which rests on the sound waves.", "The dispersion's lines are in the reciprocal axes of the conventional cell, and run from Γ up to the wave that doubles the primitive cell. A point with * is interpolated, which is least sure for the lowest branches, and can make a real mode imaginary. At ζ = 0 the longitudinal modes have their shift for that direction.", "The values leave out spin–orbit coupling.", "The remaining notes are on the crystal's structure and ground state.", "In a compound of low-spin Fe, Co or Ni without moments, the gap in r²SCAN+U can be too wide as well as too narrow.", "With spin–orbit coupling a gap in r²SCAN+U is usually too narrow, so it needn't be nearer the real one than the gap without."], "values": {"has_imaginary_modes": false, "highest_frequency_cm-1": 699, "optical_frequencies_at_gamma_cm-1": [58, 58, 65, 65, 115, 115, 147, 227, 283, 506, 506, 526, 526, 586, 586, 604, 604, 651, 672, 682, 686], "highest_longitudinal_frequency_at_gamma_cm-1": 699, "frequencies_at_zone_boundary_cm-1": {"A": [27, 27, 27, 27, 90, 90, 99, 99, 99, 99, 265, 265, 515, 515, 515, 515, 596, 596, 596, 596, 660, 660, 694, 694], "M": [90, 90, 127, 128, 147, 149, 284, 287, 304, 306, 420, 423, 483, 506, 511, 530, 531, 547, 552, 569, 606, 616, 620, 665], "L": [90, 90, 127, 127, 149, 149, 285, 285, 305, 305, 421, 421, 493, 493, 521, 521, 542, 542, 560, 560, 603, 603, 650, 650]}, "dispersion_cm-1": {"(ζ, 0, 0)": {"ζ = 0": [0, 0, 0, 58, 58, 65, 65, 115, 116, 147, 227, 283, 506, 506, 526, 526, 586, 586, 604, 644, 651, 672, 682, 686], "ζ = 1/8*": [32, 46, 69, 73, 78, 104, 125, 138, 166, 172, 220, 279, 509, 511, 528, 531, 575, 594, 598, 630, 653, 657, 671, 683], "ζ = 1/4": [71, 77, 78, 107, 112, 134, 181, 197, 234, 274, 278, 281, 511, 518, 525, 538, 550, 571, 596, 603, 626, 649, 650, 676], "ζ = 3/8*": [85, 87, 112, 133, 136, 139, 251, 259, 279, 293, 374, 377, 501, 512, 517, 522, 543, 566, 568, 568, 614, 628, 630, 667], "ζ = 1/2": [90, 90, 127, 128, 147, 149, 284, 287, 304, 306, 420, 423, 483, 506, 511, 530, 531, 547, 552, 569, 606, 616, 620, 665]}, "(ζ, ζ, 0)": {"ζ = 0": [0, 0, 0, 58, 58, 65, 65, 115, 116, 147, 227, 283, 506, 506, 526, 526, 586, 586, 604, 644, 651, 672, 682, 686], "ζ = 1/6*": [79, 84, 88, 114, 120, 134, 213, 226, 245, 279, 303, 308, 504, 520, 528, 544, 546, 563, 593, 602, 611, 639, 642, 671], "ζ = 1/4": [102, 104, 120, 131, 133, 136, 288, 290, 311, 315, 389, 390, 480, 499, 535, 537, 547, 560, 574, 577, 584, 614, 617, 649], "ζ = 1/3*": [123, 126, 126, 126, 129, 129, 296, 309, 381, 381, 382, 382, 461, 483, 537, 537, 558, 558, 575, 575, 576, 593, 622, 622], "ζ = 1/2": [90, 90, 127, 128, 147, 149, 284, 287, 304, 306, 420, 423, 483, 506, 511, 530, 531, 547, 552, 569, 606, 616, 620, 665]}, "(0, 0, ζ)": {"ζ = 0": [0, 0, 0, 58, 58, 65, 65, 115, 115, 147, 227, 289, 506, 506, 526, 526, 586, 586, 604, 604, 651, 672, 686, 699], "ζ = 1/8*": [7, 7, 23, 52, 52, 72, 72, 114, 114, 141, 232, 287, 507, 507, 525, 525, 586, 586, 604, 604, 652, 671, 687, 699], "ζ = 1/4*": [13, 13, 43, 43, 46, 81, 81, 111, 111, 128, 242, 282, 509, 509, 522, 522, 589, 589, 602, 602, 654, 668, 689, 698], "ζ = 3/8*": [20, 20, 35, 35, 68, 90, 90, 106, 106, 110, 253, 275, 512, 512, 519, 519, 592, 592, 599, 599, 657, 664, 692, 696], "ζ = 1/2": [27, 27, 27, 27, 90, 90, 99, 99, 99, 99, 265, 265, 515, 515, 515, 515, 596, 596, 596, 596, 660, 660, 694, 694]}}, "density_of_states": {"bin_width_cm-1": 40, "percent_of_modes": [0, 4, 11, 12, 1, 2, 6, 8, 2, 3, 2, 1, 9, 13, 11, 9, 7, 1]}, "mean_frequency_cm-1": 386, "mean_frequency_by_element_cm-1": {"Co": 347, "Au": 118, "O": 538}, "debye_temperature_of_the_mean_frequency_K": 740, "widest_gap_cm-1": 38, "branch_groups": [{"branches": 12, "range_cm-1": [0, 423], "kinetic_energy_percent": {"Au": 50, "Co": 39, "O": 11}}, {"branches": 12, "range_cm-1": [461, 699], "kinetic_energy_percent": {"O": 89, "Co": 11}}], "zero_point_energy_meV_per_atom": 71.7, "vibrational_free_energy_meV_per_atom": {"50 K": 71, "100 K": 70, "200 K": 61, "298 K": 45, "600 K": -38, "1000 K": -204}, "vibrational_entropy_J_per_K_mol_atoms": {"50 K": 1.5, "100 K": 5.1, "200 K": 12.3, "298 K": 18.7, "600 K": 33.3, "1000 K": 45.4}, "isochoric_heat_capacity_J_per_K_mol_atoms": {"50 K": 3.3, "100 K": 7.3, "200 K": 13.9, "298 K": 18.2, "600 K": 22.9, "1000 K": 24.1}, "isochoric_specific_heat_at_298_K_J_per_g_K": 0.253, "mean_on_site_force_constant_N_per_m": {"Co": 483, "Au": 204, "O": 286}, "rms_displacement_along_one_axis_at_298_K_Å": {"Co": 0.051, "Au": 0.064, "O": 0.063}, "rms_displacement_along_one_axis_at_0_K_Å": {"Co": 0.032, "Au": 0.029, "O": 0.047}, "rms_displacement_by_axis_at_298_K_Å": {"Co": {"c": 0.053, "perpendicular to c": 0.05}, "Au": {"c": 0.058, "perpendicular to c": 0.067}, "O": {"c": 0.062, "perpendicular to c": 0.063}}}, "structure": {"cell": {"a": 2.89, "c": 12.145}, "sites": [["Co", "2a", 0, 0, 0], ["Au", "2c", "1/3", "2/3", 0.25], ["O", "4f", "1/3", "2/3", 0.0783]], "relaxed_in": "r²SCAN+U (U = 2.3 eV on Co)", "starting_structure": "a calculated one from the Materials Project"}, "ground_state": {"method": "r²SCAN+U", "program": "dft", "energy_above_hull_meV_per_atom": 0, "magnetic_order": "none"}, "notes_on_the_results": {"notes": ["The zone's boundary is listed only where a wave doubles the cell. The softest mode there has 61% of its kinetic energy on Au, 25% on Co and 13% on O, and moves the atoms mostly perpendicular to c."]}, "run_times": {"this_property": ["r²SCAN+U single point (8 atoms, 768 k-points): 7 s on 4 vCPUs (AMD EPYC).", "r²SCAN+U single point, 32 runs: from 13 s (8 atoms, 768 k-points) to 1.8 min (32 atoms, 192 k-points) on 16 vCPUs, summing to 28 min.", "r²SCAN+U DFPT permittivity and Born charges with their ground state (8 atoms, 243 k-points, 432-point k-mesh for the density and further k-points of its own for the field's response): 61 s on 4 vCPUs (AMD EPYC).", "phonopy, phonon spectrum and thermal properties from given force constants (8 atoms): 2 s on 4 vCPUs (AMD EPYC).", "phonopy, phonon density of states from given force constants (8 atoms): 1 s on 4 vCPUs (AMD EPYC).", "phonopy, phonon dispersion from given force constants (8 atoms): 1 s on 4 vCPUs (AMD EPYC).", "Together these used 7.6 vCPU-hours."]}}